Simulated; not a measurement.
{"formula": "K2Ga2O(BO3)2", "space_group": "P321", "property": "second-order optical susceptibility", "method": {"name": "r²SCAN perturbation theory to third order, for the electrons at low frequency with the ions held", "program": "The DFT code, with our own scripts for the figures over directions", "known_error": "In our tests on 17 crystals with gaps over 1.5 eV in r²SCAN, a main entry was typically 15% from the one measured with infrared light and at worst 3 times it, in NaNO₂, and small entries were far rougher."}, "notes": ["The response has local fields but no excitons, and keeps r²SCAN's own gap, which is about 4.5 eV on its k-mesh, though a mesh can miss the band edges.", "d is half of χ⁽²⁾, in Voigt's notation with x along a and z along c. Symmetry, and Kleinman's at low frequency, gives the entries that aren't listed, and all change sign in the inverted crystal.", "A powder's d is Kurtz and Perry's root mean square over orientations, which ignores phase matching. The largest d is a size, without its sign.", "Miller's ratio is the powder's d over the cube of the mean linear susceptibility.", "The remaining notes are on the crystal's structure and ground state.", "The gap in r²SCAN is typically 20 to 30% too narrow, by our tests."], "values": {"powder_d_pm_per_V": 0.38, "largest_d_with_pump_and_harmonic_polarised_alike_pm_per_V": 0.55, "light_polarised_for_that_d": "along a", "d_pm_per_V": {"d11": -0.55}, "refractive_indices_for_light_polarised": {"across c": 1.615, "along c": 1.541}, "miller_ratio_pm_per_V": 0.105}, "structure": {"cell": {"a": 8.569, "c": 8.721}, "sites": [["K", "3e", 0.3518, 0, 0], ["K", "3f", 0.3208, 0, 0.5], ["Ga", "2c", 0, 0, 0.2054], ["Ga", "2d", "1/3", "2/3", 0.2723], ["Ga", "2d", "1/3", "2/3", 0.6849], ["B", "6g", -0.0002, 0.6647, 0.7571], ["O", "1a", 0, 0, 0], ["O", "2d", "1/3", "2/3", 0.4785], ["O", "6g", 0.0741, 0.8446, 0.7229], ["O", "6g", 0.1022, 0.5824, 0.7531], ["O", "6g", 0.1792, 0.7425, 0.2029]], "relaxed_in": "r²SCAN", "starting_structure": "a measured one from the Crystallography Open Database"}, "ground_state": {"method": "r²SCAN", "program": "dft", "energy_above_hull_meV_per_atom": 0, "magnetic_order": "none"}, "run_times": {"this_property": ["r²SCAN DFPT Raman tensors and χ⁽²⁾ with their ground state (39 atoms, 2×2×2 k-mesh, 3×3×3 k-mesh for the density and further k-points of its own for the field's response): 5.9 min on 16 vCPUs (Intel Xeon)."]}}